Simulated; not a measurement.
{"formula": "HfZrNiP", "space_group": "P2_1/m", "property": "relaxed structure and formation energy", "method": {"name": "r²SCAN", "program": "dft", "known_error": "On compounds other than oxides and halides in our tests, it missed measured formation enthalpies by 0.06 eV per atom and volumes by 1.6% on average. Its competing phases and elements may have used any of our builds. Put on one zero, their energies agreed within 0.13 meV per atom in nine of ten, but about one magnetic run in fifty ended in another state."}, "notes": ["A learned potential took the relaxation's first steps, and DFT finished it. No distortion of lower symmetry was looked for, except any that an order of spins or orbitals brings, so the crystal may be unstable against one.", "The values with spin–orbit coupling rest on a further run, with no atom moved. All the others leave it out.", "The hull is built from a list of measured and predicted phases of these elements, in the same method. Most of those were relaxed by a learned potential and then loosely by DFT, which in a few left the potential's cell as it was.", "In our tests the cohesive energies of 22 transition metals missed by 0.4 eV per atom on average, and a compound carries its elements' errors in proportion.", "The states at the Fermi level are averaged over about 0.1 eV.", "Our list of phases has no other structure of this formula, so none was compared."], "values": {"formation_energy_eV_per_atom": -1.074, "energy_above_hull_meV_per_atom": 0, "cohesive_energy_eV_per_atom": 6.1, "band_gap_eV": 0.0, "states_at_fermi_level_per_eV_per_atom": 0.46, "unenhanced_sommerfeld_coefficient_mJ_per_K2_per_mol_of_atoms": 1.09, "density_g_per_cm3": 9.1, "volume_Å3_per_atom": 16.4, "magnetic_order": "none", "formation_energy_with_spin_orbit_eV_per_atom": -1.076, "band_gap_with_spin_orbit_eV": 0.0, "states_at_fermi_level_with_spin_orbit_per_eV_per_atom": 0.46, "dimensions_of_bonding": 3, "is_polar": false, "nearest_neighbours_Å": {"Ni–P": 2.3, "Hf–Ni": 2.64, "Zr–P": 2.7}, "neighbours": {"Hf": "4 Ni (2 at 2.64, 1 at 2.71 and 1 at 2.80 Å), 3 P (2 at 2.71 and 1 at 2.83 Å), 6 Hf (2 at 3.27, 2 at 3.36 and 2 at 3.61 Å) and 2 Zr at 3.31 Å", "Zr": "4 P (2 at 2.70, 1 at 2.74 and 1 at 2.80 Å), 3 Ni (2 at 2.73 and 1 at 2.90 Å), 2 Hf at 3.31 Å and 6 Zr (2 at 3.31, 2 at 3.34 and 2 at 3.61 Å)", "Ni": "2 P at 2.30 Å (103° apart), 4 Hf (2 at 2.64, 1 at 2.71 and 1 at 2.80 Å) and 3 Zr (2 at 2.73 and 1 at 2.90 Å)", "P": "2 Ni at 2.30 Å (103° apart), 4 Zr (2 at 2.70, 1 at 2.74 and 1 at 2.80 Å) and 3 Hf (2 at 2.71 and 1 at 2.83 Å)"}, "shortest_distances_of_other_pairs_Å": {"Ni–Ni": 3.61}, "lowest_mixture_of_other_formulas": [{"formula": "Hf2NiP", "space_group": "P2_1/m", "share_of_atoms": 0.5, "formation_energy_eV_per_atom": -1.039, "structure_is_from": "the Materials Project"}, {"formula": "Zr2NiP", "space_group": "P2_1/m", "share_of_atoms": 0.5, "formation_energy_eV_per_atom": -1.082, "structure_is_from": "the Materials Project"}], "energy_above_that_mixture_meV_per_atom": -14}, "structure": {"cell": {"a": 5.189, "b": 3.606, "c": 7.446, "beta": 109.66}, "sites": [["Hf", "2e", 0.2212, 0.25, 0.4293], ["Zr", "2e", 0.7157, 0.25, 0.9257], ["Ni", "2e", 0.6479, 0.25, 0.2966], ["P", "2e", 0.1426, 0.25, 0.7869]], "relaxed_in": "r²SCAN", "before_relaxation": {"source": "a calculated one, made by putting other elements into a structure from the Materials Project or the Crystallography Open Database and relaxing it with the learned potential PET-OMat", "space_group": "P2_1/m", "cell": {"a": 5.201, "b": 3.629, "c": 7.437, "beta": 110.08}, "sites": [["Hf", "2e", 0.2221, 0.25, 0.4295], ["Zr", "2e", 0.7189, 0.25, 0.9261], ["Ni", "2e", 0.6429, 0.25, 0.2936], ["P", "2e", 0.1439, 0.25, 0.786]]}}, "notes_on_the_results": {"notes": ["Through its 3 P, Hf shares edges with 2 Hf and 1 Zr, and corners with 2 Hf (Hf–P–Hf 83°) and 10 Zr. Through its 4 P, Zr shares edges with 1 Hf and 4 Zr, and corners with 10 Hf and 4 Zr (Zr–P–Zr 84 to 139°). That count leaves out Ni.", "The formation energy is relative to hcp Hf, ω-Zr (lower in r²SCAN than its usual form), ferromagnetic fcc Ni and black P (measured enthalpies usually start from red P or else from white P, which lies higher).", "The relaxed crystal is itself among the listed phases, one from our own calculations.", "No lower state came from starting with parallel or opposed spins."]}, "run_times": {"relaxation_and_ground_state": ["r²SCAN single point, 8 runs (8 atoms): from 12 s (240 k-points, light settings) to 38 s (240 k-points, spin-polarised, light settings) on 4 vCPUs (AMD EPYC), summing to 2.9 min.", "r²SCAN single point, 5 runs: from 17 s (16 atoms, 120 k-points, spin-polarised, light settings) to 28 s (16 atoms, 135 k-points, spin-polarised, light settings) on 16 vCPUs, summing to 1.8 min.", "r²SCAN relaxation, 2 runs (8 atoms): 26 s (288 k-points, 6 steps) and 34 s (672 k-points, 4 steps) on 16 vCPUs (AMD EPYC).", "r²SCAN single point with band energies (8 atoms, 336 k-points, bands at 481 k-points): 15 s on 16 vCPUs (AMD EPYC).", "r²SCAN single point with density of states (8 atoms, 144 k-points, 1,152-point k-mesh for the density of states): 12 s on 16 vCPUs (AMD EPYC).", "r²SCAN+SOC single point with density of states (8 atoms, 144 k-points, 1,152-point k-mesh for the density of states): 35 s on 16 vCPUs (AMD EPYC).", "Together these used 72 vCPU-minutes."]}}